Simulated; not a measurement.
{"formula": "TbPO4", "space_group": "P2_1/c", "property": "elastic stiffness", "method": {"name": "r²SCAN, from the stresses under strains of about 1% with the atoms relaxed, at 0 K", "program": "our DFT code", "known_error": "In our tests of r²SCAN on semiconductors and insulators without moments, the bulk modulus was typically 6% from the measured one (167 crystals), and the shear modulus 4%, mostly too high (57)."}, "notes": ["The constants are the independent ones, in Voigt's notation, with x along a and y in the plane of a and b.", "The first three moduli are a polycrystal's, as Hill's means of Reuss's and Voigt's bounds, and they give the sound speeds and the Debye temperature. The hydrostatic bulk modulus is a single crystal's, in the limit of zero pressure. The minimum conductivity is Cahill's estimate of what vibrations alone would carry in the same solid fully disordered, at high temperature, and isn't the crystal's.", "An elastically stable crystal can still have unstable vibrations.", "With 4f held in the core, any softening from those electrons' order or their response to a strain is left out. In our tests on 19 such crystals of trivalent lanthanides, eight of them elements, the bulk modulus was typically 4% from the measured one.", "The remaining notes are on the crystal's structure and ground state.", "A real form can lie above another if it is made at high pressure or temperature. DFT can also misrank two forms, as r²SCAN puts rutile above anatase, and hcp Co above bcc.", "Tb is calculated as trivalent, with its 4f electrons held in the core, so their moment and levels are left out. Its PAW file is pslibrary's, regenerated with an added f projector that was set by agreement with VASP.", "Tb's filled 4f level can really lie above the anions' bands, and narrow the gap greatly.", "The gap in r²SCAN is usually too narrow, unless a real 4f level lies inside it."], "structure": {"cell": {"a": 6.286, "b": 6.796, "c": 7.929, "beta": 126.08}, "sites": [["Tb", "4e", 0.1871, 0.1533, 0.282], ["P", "4e", 0.3111, 0.6607, 0.1982], ["O", "4e", 0.1196, 0.6626, 0.6154], ["O", "4e", 0.1826, 0.5016, 0.2487], ["O", "4e", 0.344, 0.6001, 0.0279], ["O", "4e", 0.4056, 0.2092, 0.1188]], "relaxed_in": "r²SCAN", "starting_structure": "a calculated one from the Materials Project"}, "values": {"bulk_modulus_GPa": 139, "shear_modulus_GPa": 68.6, "young_modulus_GPa": 177, "poisson_ratio": 0.29, "elastically_stable": true, "elastic_constants_GPa": {"C11": 268, "C12": 73.0, "C13": 95.3, "C22": 258, "C23": 93.9, "C33": 211, "C44": 69.5, "C55": 63.5, "C66": 61.6, "C15": 4.9, "C25": -18.5, "C35": -15.1, "C46": -13.6}, "density_g_per_cm3": 6.16, "hydrostatic_bulk_modulus_GPa": 138, "bulk_modulus_bounds_GPa": [138, 140], "shear_modulus_bounds_GPa": [66.5, 70.6], "universal_anisotropy_index": 0.32, "bulk_over_shear_modulus": 2.03, "young_moduli_along_x_y_z_GPa": [218, 210, 155], "linear_compressibilities_along_x_y_z_per_TPa": [2.05, 2.33, 2.87], "longitudinal_sound_speed_km_per_s": 6.12, "transverse_sound_speed_km_per_s": 3.34, "mean_sound_speed_km_per_s": 3.72, "debye_temperature_K": 492, "minimum_lattice_thermal_conductivity_W_per_m_K": 1.4}, "ground_state": {"method": "r²SCAN", "program": "our DFT code", "energy_above_hull_meV_per_atom": 29, "magnetic_order_without_4f_moments": "none"}, "notes_on_the_results": {"notes": ["The remaining notes are on the crystal's structure and ground state.", "The crystal lies 29 meV per atom above another structure of this formula, a measured one (COD 9001655) in space group I4_1/amd."]}, "run_times": {"this_property": ["Our DFT code, r²SCAN relaxation in a fixed cell for the elastic constants, 5 runs (24 atoms, 72 k-points, 5 steps): 33 to 78 s each on 4 vCPUs, summing to 3.8 min.", "Our DFT code, r²SCAN relaxation in a fixed cell for the elastic constants, 2 runs (24 atoms, 72 k-points, 5 steps): 20 to 31 s each on 16 vCPUs.", "Our DFT code, r²SCAN relaxation in a fixed cell for the elastic constants, 2 runs (24 atoms, 72 k-points): 3 s (2 steps) and 4 s (5 steps) on one H100 GPU.", "Together these used 29 vCPU-minutes and 7 s of an H100."]}}